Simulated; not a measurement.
{"formula": "Cu3N", "space_group": "Pm-3m", "property": "point defect", "of": {"defect": "interstitial N"}, "method": {"name": "HSE06 supercell at one k-point, with the atoms held where r²SCAN left them after a search in PBEsol, and corrected for its size", "program": "VASP 6.6.1, with our DFT code for the band gap and the permittivities, our DFT code for the step to the valence-band top, and pydefect 0.10.1 for the correction", "known_error": "This sort of defect wasn't checked systematically, but donors' levels deeper than 0.1 eV were 0.3 eV from measured ones on average, and anion vacancies' 0.5 eV. Any check of this hybrid's levels against measurement, here or in the notes, used r²SCAN's step from the supercell's highest filled level to the valence-band top. None was repeated with the hybrid's own step, which is used here. That step is calculated in our DFT code, and is taken to be the same in VASP."}, "notes": ["Each charge's spin was chosen in PBEsol, at a k-point that splits degenerate levels, so a higher one may be the true one. Only the nearest neighbours are listed, so longer bonds may be left out."], "caution": "Some of these results are doubtful; see the notes after them.", "structure": {"cell": {"a": 3.788}, "sites": [["Cu", "3c", 0, 0.5, 0.5], ["N", "1b", 0.5, 0.5, 0.5]], "relaxed_in": "r²SCAN", "starting_structure": "a measured one from the Crystallography Open Database"}, "values": {"host_band_gap_eV": 0.87, "stable_charges": [1, 0], "transition_levels": [{"charges": "+1/0", "above_valence_band_eV": null, "below_conduction_band_eV": null}]}, "ground_state": {"method": "r²SCAN", "program": "our DFT code", "energy_above_hull_meV_per_atom": 242, "magnetic_order": "none"}, "notes_on_the_results": {"notes": ["Charges from +1 to −3 were calculated, in a supercell of 64 atoms whose images lie 10.7 Å apart. There, at one mean-value k-point, away from Γ, VASP relaxed 14 defect structures with PBEsol, and then, with r²SCAN, the best at each charge that the defect held. A relaxation stops, often at its first step in the second functional, once it is predicted to gain under 4 meV more in the first or 8 meV in the second, and that gain is counted. One that runs out of steps may have up to 50 meV left. The size correction (after Kumagai and Oba) uses a static permittivity of 12.9.", "VASP then ran HSE06 on four of the defect's structures and on the perfect cell, with the atoms held. Those are the states that were stable in r²SCAN or might become so, and the hybrid hasn't tested any other charge. The valence-band top is the perfect cell's highest level, moved by HSE06's own step from its k-point to the true top, and the gap of 0.9 eV is HSE06's by our DFT code. The step from the perfect cell's highest filled level to the valence-band top is 0.17 eV, by two HSE06 runs in our DFT code on r²SCAN's structures: the perfect supercell at its one k-point, and the crystal's own cell on a k-mesh. Having only one k-point shifts that level, usually downwards through the exact exchange, and counting the step from it cancels that error.", "A carrier that is widely spread in r²SCAN isn't shown to be localised in the hybrid. In so small a cell its exchange with itself and the size correction then make its level too deep, so that isn't settled.", "As the Fermi level rises through the gap, the defect's charge goes from +1 to 0. (+1/0) isn't settled, and came out 0.54 eV above the valence-band top and 0.33 eV below the conduction-band bottom. No negative state was found to be stable in the gap (though the crossing (0/−1) lies only 0.40 eV inside the conduction band).", "Counting from the valence-band top, the study from r²SCAN's energies, in the same gap, has (+1/−1) at 0.69 eV. Not all of that study's levels are settled.", "At a charge of 0, with one unpaired electron and 64% of the atoms' spin on two N and two Cu, it has 1 N at 1.41 Å, and one N atom has moved 0.7 Å away from it. At a charge of +1, it has 1 N at 1.38 Å.", "At a charge of +1, HSE06 leaves a force of 1.9 eV/Å, net of any in the perfect cell, on an atom, so that state might gain up to some tenths of an eV by relaxing.", "The remaining notes are on the crystal's structure and ground state.", "Learned potentials relaxed some other structures of this formula and put them higher, and DFT didn't calculate them, so one may still be lower.", "In r²SCAN, a gap as narrow as this crystal's is often half the real one, or less."]}, "run_times": {"this_property": ["Our DFT code, r²SCAN single point (4 atoms, 256 k-points): 4 s on 4 vCPUs (AMD EPYC).", "Our DFT code, HSE06 single point with band energies (4 atoms, 256 k-points, bands at 1 k-point): 12 s on 16 vCPUs (AMD EPYC).", "Our DFT code, HSE06 single point (4 atoms, 256 k-points): 6 s on 16 vCPUs (AMD EPYC).", "Our DFT code, r²SCAN single point with band energies (4 atoms, 500 k-points, bands at 4 k-points): 5 s on 4 vCPUs (AMD EPYC).", "Our DFT code, r²SCAN DFPT Γ-point phonons, permittivity and Born charges with their ground state (4 atoms, 500 k-points, 5,324-point k-mesh for the density and further k-points of its own for the field's response): 89 s on 4 vCPUs (Intel Xeon).", "pydefect, finite-size charge corrections, 19 runs: 1 to 4 s each on 4 vCPUs (AMD EPYC), summing to 52 s.", "Our DFT code, HSE06 single point of the perfect supercell for the step to the valence-band top (64 atoms, 1 k-point): 45 s on 16 vCPUs (Intel Xeon).", "Our DFT code, HSE06 single point with band edges for the step to the valence-band top (4 atoms, 343 k-points): 10 s on 16 vCPUs (Intel Xeon).", "Its runs, timed or not, include those on the perfect crystal, and the semilocal search for the defect's structures."]}}